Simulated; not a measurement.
{"formula": "TlTaS3", "space_group": "Pnma", "property": "point defect", "of": {"defect": "P on S's site", "site": ["S", "4c", 0.3082, 0.25, 0.5]}, "method": {"name": "r²SCAN supercell at one k-point, searched from several starting structures in PBEsol, corrected for its size, and set against HSE06's band edges", "program": "VASP 6.6.1, with our DFT code for the band edges and the permittivity, and pydefect 0.10.1 for the correction", "known_error": "Twenty-four acceptors' levels were 0.26 eV from measured ones on average, and mostly too deep; formation energies were 0.5 eV off for Schottky and Frenkel pairs, nearly all in halides, and a like calculation of neutral oxygen vacancies was 0.8 eV off."}, "caution": "Some of these results are doubtful; see the notes after them.", "structure": {"cell": {"a": 9.34, "b": 3.519, "c": 14.456}, "sites": [["Tl", "4c", 0.0253, 0.25, 0.1726], ["Ta", "4c", 0.3389, 0.25, 0.9305], ["S", "4c", 0.2461, 0.25, 0.7875], ["S", "4c", 0.3082, 0.25, 0.5], ["S", "4c", 0.479, 0.25, 0.0982]], "relaxed_in": "r²SCAN", "starting_structure": "a measured one from the Crystallography Open Database"}, "values": {"host_band_gap_eV": 1.09, "stable_charges": null, "transition_levels": [{"charges": "+3/+2", "above_valence_band_eV": 0.71, "below_conduction_band_eV": 0.38}, {"charges": "+2/+1", "above_valence_band_eV": null, "below_conduction_band_eV": null}, {"charges": "+1/-1", "above_valence_band_eV": null, "below_conduction_band_eV": null}], "formation_energy_with_fermi_level_at_valence_band_top_eV": {"+3": -0.15, "+2": 0.56, "+1": null, "0": 2.5, "-1": 2.94}, "formation_energy_with_fermi_level_in_mid_gap_eV": null, "growth_for_these_energies": {"favours_the_defect": "most", "chemical_potentials_from_elements_at_0_K_eV": {"P": -0.59, "S": -0.39}, "in_equilibrium_with": ["solid TlTa₃S₆ (structure by analogy)", "solid Tl₃TaS₄ (structure by analogy)", "solid Tl₃PS₄ from the Materials Project"]}, "unpaired_electrons": {"+3": 0, "+2": 1, "+1": 0, "-1": 0}, "capture_of_a_carrier": {"charge_before": 0, "captures": "electron", "zero_phonon_line_eV": 0.66, "relaxation_energy_eV": 0.49, "mean_phonon_energy_meV": 21, "huang_rhys_factor": 23.6, "classical_barrier_to_nonradiative_capture_eV": 0.01, "emission_peak_if_radiative_eV": null, "emission_width_at_300_K_eV": null}}, "ground_state": {"method": "r²SCAN", "program": "our DFT code", "energy_above_hull_meV_per_atom": 0, "magnetic_order": "none"}, "notes_on_the_results": {"notes": ["Charges from +3 to −1 were calculated, in a supercell of 60 atoms whose images lie 10.0 Å apart. There, at one mean-value k-point, away from Γ, VASP relaxed 21 defect structures with PBEsol, and then, with r²SCAN, the best at each charge that the defect held. A relaxation stops, often at its first step in the second functional, once it is predicted to gain under 4 meV more in the first or 8 meV in the second, and that gain is counted. One that runs out of steps may have up to 50 meV left. The size correction (after Kumagai and Oba) uses a static permittivity of 20 to over 200 by axis. Of three sites it is on the one that is lowest at a charge of −1, by 0.04 and 0.28 eV in PBEsol. Its other charges were started only there, and on another site its levels may differ.", "Aligned by the mean electrostatic potential, HSE06's valence-band top lies 0.21 eV below r²SCAN's, and its conduction-band bottom 0.16 eV above r²SCAN's, whose gap is 0.73 eV with the supercell's settings. These values leave out spin–orbit coupling, which hardly changes the ground state's gap. Unless it is said below, a deep level stays put while those edges move, so its depth changes by that edge's shift.", "At a charge of −1, it has 2 Ta at 2.43 Å, where S had 2 Ta at 2.45 Å. At a charge of +2, with one unpaired electron and 88% of the atoms' spin on three Ta, it has 2 S at 2.08 to 2.16 Å and 1 Ta at 2.60 Å, where S had 2 Ta at 2.45 Å (of which 1 Ta is now 3.44 Å away), and lies 1.9 Å off the site, and one Tl atom has moved 1.0 Å away from the defect's site. At a charge of +3, it has 2 S at 2.08 to 2.17 Å and 1 Ta at 2.61 Å, where S had 2 Ta at 2.45 Å (of which 1 Ta is now 3.31 Å away), and lies 1.7 Å off the site, and one Tl atom has moved 0.9 Å away from the defect's site.", "At a charge of 0 the defect can capture an electron from the conduction-band bottom, which frees 0.66 eV. The atoms then move, by 5.6 amu^½ Å in mass-weighted distance, and give 0.49 eV to phonons, so the emission peaks at 0.17 eV. Of that relaxation, 0.16 eV is the correction for the cell's size, mostly for the ions' polarisation beyond it. The motion and its forces are only those within the cell. By the forces that set off that motion, the phonons' mean energy is 21 meV, and so the Huang–Rhys factor is 24. That makes the band 0.24 eV wide at half its height in the cold, and 0.38 eV at 300 K. The two states' parabolas cross 0.01 eV up, which is the classical barrier to capture without light. Any error in HSE06's gap passes into these energies. This capture is at the level (0/−1), 0.44 eV above the valence-band top and 0.66 eV below the conduction-band bottom. That isn't among the levels above, since the state at a charge of 0 misses being stable by 0.35 eV where it comes nearest. In that state, with one unpaired electron and 43% of the atoms' spin on one P, it has 2 Ta at 2.50 to 2.53 Å, where S had 2 Ta at 2.45 Å. Stiff modes rule the phonons' mean energy, so the Huang–Rhys factor is a lower bound. By these energies so much of what the capture frees goes to phonons that it would hardly give light, so its peak and width are only for information. In our tests in GaN, this method's emission peaks were 0.15 to 0.9 eV too low.", "Not every starting structure settled in the search for a distortion that traps an electron at a charge of +1, so a lower state at a charge of 0 may have been missed.", "The closed shell at a charge of +1 came out unstable beside a stable open one, from whose structure it wasn't started. So a lower form or spin of it may have been missed, and its energy and levels aren't settled. That charge may be the lowest in mid-gap, so the energy there isn't settled.", "These numbers aren't settled, and are only for information. The charges that came out stable are +3, +2 and −1. With the Fermi level at the valence-band top, the formation energy came out at 1.56 eV at a charge of +1. Counted from the valence-band top, the runs put the level (+2/−1) at 0.79 eV. In mid-gap the formation energy came out at 1.49 eV.", "With the Fermi level less than 0.05 eV above the valence-band top its energy is below zero, so it would form until it had pushed the Fermi level back.", "Its structure at a charge of +1 isn't described here, and may differ by bonds that are broken or made. Only the nearest neighbours are listed, so longer bonds may be left out.", "The remaining notes are on the crystal's structure and ground state.", "Without spin–orbit coupling, a narrow gap in r²SCAN of a compound of Sb, Te, Hg or Tl can be too wide as well as too narrow."]}, "run_times": {"this_property": ["Our DFT code, r²SCAN single point (20 atoms, 20 k-points): 9 s on 4 vCPUs (AMD EPYC).", "Our DFT code, r²SCAN single point (20 atoms, 84 k-points): 19 s on 4 vCPUs (AMD EPYC).", "Our DFT code, HSE06 single point with band energies (20 atoms, 32 k-points, bands at 3 k-points): 2.1 min on 32 vCPUs (AMD EPYC).", "Our DFT code, HSE06 single point (20 atoms, 32 k-points): 93 s on 32 vCPUs (AMD EPYC).", "Our DFT code, r²SCAN single point with band energies (20 atoms, 48 k-points, bands at 4 k-points): 17 s on 4 vCPUs (AMD EPYC).", "Our DFT code, r²SCAN DFPT Γ-point phonons, permittivity and Born charges with their ground state (20 atoms, 84 k-points, 384-point k-mesh for the density and further k-points of its own for the field's response): 4.6 min on 16 vCPUs (AMD EPYC).", "Our DFT code, r²SCAN DFPT Γ-point phonons with their ground state (20 atoms, 330 k-points): 4.2 min on 16 vCPUs (AMD EPYC).", "pydefect, finite-size charge corrections, 24 runs: 2 to 4 s each on 4 vCPUs (AMD EPYC), summing to 83 s.", "Its runs, timed or not, include those on the perfect crystal, and any on an element, but not those behind its hull of competing phases."]}}